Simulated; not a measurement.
{"formula": "SrAlSn3", "space_group": "C2/m", "property": "orbital make-up of the electronic states", "method": {"name": "r²SCAN, with Löwdin's projections of the states", "program": "our DFT code", "known_error": "In our tests on 61 crystals, our DFT code and VASP agreed within 0.05 eV on a centre and 1 point on a share nine times in ten, but another choice of orbitals often changes a share by 10 to 60% of itself, and typically moves a centre by 0.1 eV, or by 0.3 for an early metal's d and 0.7 for a metal's p."}, "notes": ["Our DFT code projects the states on free atoms' orbitals, made orthogonal by Löwdin's method, and our own script averages over energy, so counts and shares are approximate.", "A shell's centre is the mean energy of the middle 80% of its filled states, over all its element's atoms, and its marks are the means around their 10% and 90% points. Its count includes its share of the bonds, so a formally empty shell has one too.", "Energies are from the Fermi level, and states are counted down to −17 eV. A shell may have gaps between its marks, so its centre is a mean and needn't be a level. Weight in a distant band can pull a mark far out, and the centre too.", "Densities of states are of both spins, and are converged to about 5%, except beside narrow peaks and in dips. Those at the Fermi level are averaged over about 0.1 eV, so beside a steep edge they take in its tail.", "The rest of the states lies in shells that aren't named, such as most elements' outer s, or in no orbital, as between the atoms. Most metals' empty p shells aren't projected on, so their neighbours' counts and shares take in part of that weight.", "The empty d shell of Sr is projected on for the shares, and not for the counts.", "The d shell of Sr is wide enough to take in part of the neighbours' states, so its weight at the Fermi level can be too high.", "These states are calculated without spin–orbit coupling, which would split Sn 5p.", "The remaining notes are on the crystal's structure and ground state.", "r²SCAN puts grey tin, the reference for Sn, about 0.1 eV per atom too far below white tin, the metal (against the real difference in Mehl et al., arXiv:2010.07168). So a metal's formation energy can be about 0.1 eV too high for each Sn atom, as our fit to measured intermetallics also finds, with a wide scatter. That changes its energy above the hull only where elemental Sn is a competing phase."], "values": {"filled_shells": {"Al 3p": {"electrons_per_atom": 2.2, "centre_eV": -3.18, "lower_mark_eV": -8.1, "upper_mark_eV": -0.7}, "Sn 5s": {"electrons_per_atom": 1.6, "centre_eV": -7.02, "lower_mark_eV": -9.9, "upper_mark_eV": -2.5}, "Sn 5p": {"electrons_per_atom": 2.7, "centre_eV": -2.78, "lower_mark_eV": -7.3, "upper_mark_eV": -0.6}}, "states_at_the_fermi_level_per_eV_per_atom": 0.37, "mean_states_per_eV_per_atom_in_ranges_from_the_fermi_level": {"−1.5 to 0 eV": 0.47, "−0.3 to 0 eV": 0.33, "0 to 0.3 eV": 0.37, "0 to 1.5 eV": 0.42}, "shares_at_the_fermi_level_percent": {"Sn 5p": 57, "Al 3p": 15, "Sr 4d": 12, "Sn 5s": 10, "the rest": 7}, "states_at_the_fermi_level_per_eV_per_atom_of_its_element": {"Sr 4d": 0.23, "Al 3p": 0.27, "Sn 5s": 0.058, "Sn 5p": 0.35}}, "structure": {"cell": {"a": 16.898, "b": 5.325, "c": 6.727, "beta": 111.55}, "sites": [["Sr", "4i", 0.1481, 0, 0.2688], ["Al", "4i", 0.4927, 0, 0.1903], ["Sn", "4i", 0.0514, 0, 0.7283], ["Sn", "4i", 0.2354, 0, 0.8446], ["Sn", "4i", 0.3695, 0, 0.4019]], "relaxed_in": "r²SCAN", "starting_structure": "a calculated one from the Alexandria database"}, "ground_state": {"method": "r²SCAN", "program": "our DFT code", "energy_above_hull_meV_per_atom": 134, "magnetic_order": "none"}, "notes_on_the_results": {"notes": ["Within 1.5 eV of the Fermi level the density of states, per eV and atom and averaged over about 0.1 eV, is highest (0.57) at −1.00 eV. Within 1.5 eV of the Fermi level it is lowest (0.32) at −0.20 eV."]}, "run_times": {"this_property": ["Our DFT code, r²SCAN single point with density of states, 2 runs (10 atoms, 294 k-points, 1,859-point k-mesh for the density of states): 70 s to 2.2 min each on 16 vCPUs (Intel Xeon).", "Of these, the runs added for the analysis of the shells (methods run: r²SCAN) used 36 vCPU-minutes.", "Of these, the runs added for the analysis of the Fermi level (methods run: r²SCAN) used 19 vCPU-minutes.", "A calculation may also rest on runs that weren't added for it."]}}